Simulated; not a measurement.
{"formula": "Mn2Al", "space_group": "I4/mmm", "property": "magnetic moments under pressure", "method": {"name": "r²SCAN, from cells of slightly less and more volume with the shape and atoms relaxed, at 0 K", "program": "dft", "known_error": "In our tests of r²SCAN on three strongly magnetic metals, the net moment's fall with pressure was within 12% of the measured one in two of them, but three times too small in YFe₂, and in 29 crystals whose d ln m/d ln V was 1 or more, another meta-GGA found no magnetic order in half, and typically differed by a factor of two in the rest."}, "notes": ["r²SCAN can give V, Cr or Mn moments that are too large, or that the real metal lacks, and may then make it far too soft. In one test, on ten metals in which a third or more of the atoms were of those elements and had at least 1 μB, three bulk moduli were 24 to 43% below the measured ones, and the rest within 18%.", "The remaining notes are on the crystal's structure and ground state.", "r²SCAN can give a metal moments that are too large, or that the real one lacks, and can choose the wrong order.", "r²SCAN's large moments on Mn made several metals' volumes over 5% too large in our tests."], "caution": "The crystal's structure or ground state is in some doubt; see the notes after the results.", "values": {"log_moment_slope_with_log_volume": 1.18, "hydrostatic_bulk_modulus_GPa": 87.2}, "structure": {"cell": {"a": 2.751, "c": 10.715}, "sites": [["Mn", "4e", 0, 0, 0.3328], ["Al", "2a", 0, 0, 0]], "relaxed_in": "r²SCAN", "starting_structure": "a calculated one from the Open Quantum Materials Database"}, "ground_state": {"method": "r²SCAN", "program": "dft", "energy_above_hull_meV_per_atom": 38, "magnetic_order": "antiferromagnetic"}, "notes_on_the_results": {"notes": ["With 2% less and more volume (steps of 0.02 in ln V), and the shape and atoms relaxed, in the same magnetic order, the pressure changes by +1.83 and −1.66 GPa, which is a bulk modulus of 87.2 GPa. Each 1% of volume changes a by 0.29% and c by 0.42%.", "The integral of the spin density's size, which is 2.25 μB per atom, changes by −2.37% when squeezed and by +2.34% when stretched, so d ln m/d ln V is 1.18.", "The remaining notes are on the crystal's structure and ground state.", "The crystal's relaxation moved far from the starting structure."]}, "run_times": {"this_property": ["r²SCAN relaxation in a fixed cell, 7 runs (3 atoms, 6,561 k-points, spin-polarised): from 12 s (1 step) to 21 s (3 steps) on 16 vCPUs (AMD EPYC), summing to 1.8 min."]}}